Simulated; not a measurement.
{"formula": "Cu5O2(SeO3)2Cl2", "space_group": "P2_1/c", "property": "electric field gradients and quadrupole couplings", "method": {"name": "r²SCAN+U (U = 3 eV on Cu)", "program": "dft", "known_error": "In our tests on 74 crystals, none a known magnet or with a U, 83 quadrupole couplings lay typically 10% from the measured ones, but small ones can be far off, and in four salts with nearly degenerate d orbitals Fe's Mössbauer splittings were mostly 1.6 to 3 times too large."}, "notes": ["The gradients are for atoms at rest. Vzz is the tensor's principal value of largest size. A coupling is the size of eQVzz/h, for the isotope's tabulated quadrupole moment Q (Stone, IAEA, INDC(NDS)-0833, 2021). A site's number counts its element's sites in the structure's order.", "The gradients are those of the magnetic state, whose order, uneven filling of the orbitals or slight distortion can give a site a gradient or an asymmetry that the structure's symmetry forbids. Where it makes a site's atoms differ, the largest is given. An NQR line leaves out the hyperfine field of that order, which would split it.", "The remaining notes are on the crystal's structure and ground state.", "In our tests on ten oxides and oxychlorides of divalent Cu, the gap in r²SCAN with a U missed measured ones by 0.4 eV on average, and was from 1.0 too narrow to 0.4 too wide.", "r²SCAN+U can choose the wrong magnetic order, or give one to a crystal that really has none."], "caution": "The crystal's structure or ground state is in some doubt; see the notes after the results.", "structure": {"cell": {"a": 5.446, "b": 8.126, "c": 11.108, "beta": 99.33}, "sites": [["Cu", "2a", 0, 0, 0], ["Cu", "4e", 0.4779, 0.0776, 0.8807], ["Cu", "4e", 0.4803, 0.2146, 0.6171], ["Se", "4e", 0.1356, 0.0892, 0.2857], ["Cl", "4e", 0.2807, 0.6543, 0.025], ["O", "4e", 0.0789, 0.5654, 0.3404], ["O", "4e", 0.2851, 0.2344, 0.7513], ["O", "4e", 0.3273, 0.1003, 0.027], ["O", "4e", 0.3499, 0.5597, 0.7607]], "relaxed_in": "r²SCAN+U (U = 3 eV on Cu)", "starting_structure": "a measured one from the Crystallography Open Database"}, "values": {"sites": {"Cu1": {"Vzz_1e21_V_per_m2": -10.6, "asymmetry": 0.07, "Vzz_axis": "at 89° to its shortest bond (to O)", "isotope": "63Cu", "quadrupole_coupling_size_MHz": 56.2, "highest_NQR_line_MHz": 28.1}, "Cu2": {"Vzz_1e21_V_per_m2": -15.5, "asymmetry": 0.23, "Vzz_axis": "at 90° to its shortest bond (to O)", "isotope": "63Cu", "quadrupole_coupling_size_MHz": 82.6, "highest_NQR_line_MHz": 41.7}, "Cu3": {"Vzz_1e21_V_per_m2": -10.5, "asymmetry": 0.22, "Vzz_axis": "at 87° to its shortest bond (to O)", "isotope": "63Cu", "quadrupole_coupling_size_MHz": 56.0, "highest_NQR_line_MHz": 28.2}, "Se": {"Vzz_1e21_V_per_m2": -37.3, "asymmetry": 0.13}, "Cl": {"Vzz_1e21_V_per_m2": 11.1, "asymmetry": 0.47, "isotope": "35Cl", "quadrupole_coupling_size_MHz": 21.9, "highest_NQR_line_MHz": 11.3}, "O1": {"Vzz_1e21_V_per_m2": 14.4, "asymmetry": 0.44, "isotope": "17O", "quadrupole_coupling_size_MHz": 8.89, "highest_NQR_line_MHz": 2.57}, "O2": {"Vzz_1e21_V_per_m2": 12.9, "asymmetry": 0.61, "isotope": "17O", "quadrupole_coupling_size_MHz": 7.99, "highest_NQR_line_MHz": 2.25}, "O3": {"Vzz_1e21_V_per_m2": 3.43, "asymmetry": 0.23, "isotope": "17O", "quadrupole_coupling_size_MHz": 2.12, "highest_NQR_line_MHz": 0.63}, "O4": {"Vzz_1e21_V_per_m2": 13.2, "asymmetry": 0.73, "isotope": "17O", "quadrupole_coupling_size_MHz": 8.18, "highest_NQR_line_MHz": 2.26}}}, "ground_state": {"method": "r²SCAN+U", "program": "dft", "energy_above_hull_meV_per_atom": 0, "magnetic_order": "antiferromagnetic"}, "notes_on_the_results": {"notes": ["By Löwdin's projections, Cu1's d orbitals hold 9.28 electrons, and dxy + dx²−y² − (dxz + dyz)/2 − dz² is −0.62, with z along the axis of Vzz; Cu2's d orbitals hold 9.29 electrons, and dxy + dx²−y² − (dxz + dyz)/2 − dz² is −0.63, with z along the axis of Vzz; Cu3's d orbitals hold 9.32 electrons, and dxy + dx²−y² − (dxz + dyz)/2 − dz² is −0.60, with z along the axis of Vzz. These counts move charge from anions to cations, so they compare only between sites with like neighbours, and to about 0.03 electron. A positive imbalance makes Vzz more positive, but uneven p orbitals, which aren't counted, often outweigh it.", "The remaining notes are on the crystal's structure and ground state.", "The electrons with a U may settle in several states, and this is the lowest that a search found in this cell."]}, "run_times": {"this_property": ["r²SCAN+U single point with electric field gradients (34 atoms, 90 k-points, spin-polarised): 2.0 min on 16 vCPUs (AMD EPYC).", "r²SCAN+U single point (34 atoms, 90 k-points, spin-polarised): 2.6 min on 16 vCPUs (AMD EPYC).", "Together these used 74 vCPU-minutes."]}}